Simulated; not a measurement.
{"formula": "Sr5Ga4", "space_group": "C2/m", "property": "relaxed structure and formation energy", "method": {"name": "r²SCAN", "program": "dft", "known_error": "On alloys and other crystals with few anions or none in our tests, it missed measured formation enthalpies by 0.05 eV per atom and volumes by 1.5% on average. Its competing phases and elements may have used any of our builds. Put on one zero, their energies agreed within 0.13 meV per atom in nine of ten, but about one magnetic run in fifty ended in another state."}, "notes": ["A learned potential took the relaxation's first steps, and DFT finished it. No distortion of lower symmetry was looked for, except any that an order of spins or orbitals brings, so the crystal may be unstable against one.", "The hull is built from a list of measured and predicted phases of these elements, in the same method. Most of those were relaxed by a learned potential and then loosely by DFT, which in a few left the potential's cell as it was.", "The states at the Fermi level are averaged over about 0.1 eV.", "A label such as Sr1 counts that element's sites, in the structure's order.", "The formation energy is relative to fcc Sr (ferromagnetic in r²SCAN, unlike the real metal; the moments lower that metal by about 8 meV per Sr atom) and α-Ga.", "Our list of phases has no other structure of this formula, so none was compared."], "values": {"formation_energy_eV_per_atom": -0.407, "energy_above_hull_meV_per_atom": 51, "cohesive_energy_eV_per_atom": 2.67, "band_gap_eV": 0.0, "states_at_fermi_level_per_eV_per_atom": 0.59, "unenhanced_sommerfeld_coefficient_mJ_per_K2_per_mol_of_atoms": 1.38, "density_g_per_cm3": 4.05, "volume_Å3_per_atom": 32.67, "magnetic_order": "none", "dimensions_of_bonding": 3, "is_polar": false, "nearest_neighbours_Å": {"Ga–Ga": 2.54, "Sr–Ga": 3.31}, "neighbours": {"Sr1": "4 Ga at 3.37 Å and 8 Sr (4 at 3.78, 2 at 3.96 and 2 at 4.17 Å)", "Sr2": "7 Ga at 3.35 to 3.53 Å and 7 Sr at 3.86 to 4.29 Å", "Sr3": "6 Ga at 3.31 to 3.78 Å and 6 Sr at 3.78 to 4.29 Å", "Ga1": "2 Ga at 2.54 and 2.65 Å (123° apart) and 7 Sr at 3.35 to 3.53 Å", "Ga2": "1 Ga at 2.54 Å and 8 Sr at 3.31 to 3.78 Å"}, "lowest_mixture_of_other_formulas": [{"formula": "Sr8Ga7", "space_group": "P2_13", "share_of_atoms": 0.952, "formation_energy_eV_per_atom": -0.481, "structure_is_from": "the Materials Project"}, {"formula": "Sr", "share_of_atoms": 0.048}], "energy_above_that_mixture_meV_per_atom": 51}, "structure": {"cell": {"a": 11.384, "b": 4.965, "c": 11.23, "beta": 112.09}, "sites": [["Sr", "2a", 0, 0, 0], ["Sr", "4i", 0.1102, 0, 0.3991], ["Sr", "4i", 0.2429, 0, 0.8241], ["Ga", "4i", 0.4078, 0, 0.3848], ["Ga", "4i", 0.4503, 0, 0.1782]], "relaxed_in": "r²SCAN", "before_relaxation": {"source": "a calculated one from the Alexandria database", "space_group": "C2/m", "cell": {"a": 11.512, "b": 4.983, "c": 11.247, "beta": 112.12}, "sites": [["Sr", "2a", 0, 0, 0], ["Sr", "4i", 0.1099, 0, 0.3989], ["Sr", "4i", 0.2431, 0, 0.8238], ["Ga", "4i", 0.4051, 0, 0.3849], ["Ga", "4i", 0.449, 0, 0.1746]]}}, "notes_on_the_results": {"notes": ["The relaxed crystal is itself among the listed phases, one from Alexandria.", "No moments survive from a start with parallel spins."]}, "run_times": {"relaxation_and_ground_state": ["The learned potential PET-MAD, first guess at the structure, which DFT may not use (9 atoms): 9 s on 4 vCPUs (Intel Xeon).", "r²SCAN single point, 2 runs (9 atoms): 6 s (120 k-points, light settings) and 33 s (40 k-points, spin-polarised) on 4 vCPUs (AMD EPYC).", "r²SCAN single point, 2 runs (9 atoms): 10 s (300 k-points) and 13 s (120 k-points, spin-polarised, light settings) on 16 vCPUs (AMD EPYC).", "r²SCAN relaxation (9 atoms, 128 k-points, 6 steps): 13 s on 16 vCPUs (AMD EPYC).", "r²SCAN single point with band energies (9 atoms, 192 k-points, bands at 241 k-points): 12 s on 16 vCPUs (AMD EPYC).", "Together these used 16 vCPU-minutes."]}}